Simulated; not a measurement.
{"formula": "LuBiO3", "space_group": "R3c", "property": "Seebeck coefficient against doping and temperature", "of": {"carriers": "electrons"}, "method": {"name": "Boltzmann equation at a constant relaxation time, on r²SCAN's bands with spin–orbit coupling", "program": "The DFT code and BoltzTraP2 26.3.1", "known_error": "In our only tests with gaps over 1 eV in r²SCAN, on three oxides and TiCoSb, whose gaps reach 2.2 eV, it fell short of all 14 measured coefficients, typically by a third."}, "notes": ["BoltzTraP2 interpolated the bands from 207 k-points that symmetry leaves distinct, and misses further points near the edges by about 2 meV.", "Each mass is that of one parabolic band with as many electrons and the same conductivity or Seebeck coefficient.", "The values without an axis are for grains of all orientations side by side.", "While one sign of carrier conducts, the coefficient depends on how the relaxation time changes with energy, and not on its length. The second set of values has scattering in proportion to the density of states, which in doped crystals missed measurements by more, nearly always falling short, and sometimes had the wrong sign.", "The highest power factor is sought among the dopings of 10¹⁷ to 10²¹ per cm³ that give the coefficient the carriers' own sign, and leave the Fermi level within 0.5 eV of the gap.", "Doping only moves the Fermi level in the static crystal's bands, which is crude at 10²¹ per cm³. Phonon drag and polarons are left out, and whether the crystal can be so doped or so heated isn't calculated.", "The remaining notes are on the crystal's structure and ground state.", "With spin–orbit coupling a gap in r²SCAN is usually too narrow, so it needn't be nearer the real one than the gap without."], "caution": "The crystal's structure or ground state is in some doubt; see the notes after the results.", "structure": {"cell": {"a": 5.955, "c": 14.895}, "sites": [["Lu", "6a", 0, 0, 0], ["Bi", "6a", 0, 0, 0.2121], ["O", "18b", 0.0369, 0.4258, 0.2755]], "relaxed_in": "r²SCAN", "starting_structure": "a calculated one from the Materials Project"}, "values": {"net_doping_per_cm3": [1e+18, 1e+19, 1e+20, 1e+21], "seebeck_coefficient_microvolt_per_K": {"300 K": [-558, -361, -177, -56], "600 K": [-656, -459, -266, -100], "900 K": [-711, -512, -316, -135]}, "seebeck_coefficient_with_scattering_by_density_of_states_microvolt_per_K": {"300 K": [-497, -301, -123, -15], "600 K": [-591, -393, -201, -41], "900 K": [-646, -448, -252, -74]}, "seebeck_coefficient_by_axis_microvolt_per_K": {"a": {"300 K": [-560, -363, -178, -60], "600 K": [-661, -463, -270, -107], "900 K": [-717, -519, -323, -142]}, "c": {"300 K": [-553, -357, -174, -47], "600 K": [-647, -450, -256, -84], "900 K": [-696, -498, -302, -117]}}, "conductivity_over_relaxation_time_1e18_per_ohm_m_s": {"300 K": [0.032, 0.32, 3.0, 23], "600 K": [0.026, 0.26, 2.5, 20], "900 K": [0.021, 0.21, 2.0, 16]}, "conductivity_over_relaxation_time_by_axis_1e18_per_ohm_m_s": {"a": {"300 K": [0.032, 0.32, 3.0, 24], "600 K": [0.027, 0.27, 2.6, 21], "900 K": [0.022, 0.22, 2.1, 18]}, "c": {"300 K": [0.032, 0.31, 2.9, 21], "600 K": [0.025, 0.24, 2.4, 17], "900 K": [0.019, 0.19, 1.8, 14]}}, "fermi_level_above_the_conduction_band_bottom_eV": {"300 K": [-0.1, -0.04, 0.03, 0.18], "600 K": [-0.27, -0.15, -0.02, 0.15], "900 K": [-0.46, -0.29, -0.1, 0.12]}, "conductivity_mass_in_electron_masses": {"300 K": [0.88, 0.89, 0.94, 1.2], "600 K": [1.1, 1.1, 1.1, 1.4], "900 K": [1.4, 1.4, 1.4, 1.7]}, "seebeck_mass_in_electron_masses": {"300 K": [1.6, 1.7, 1.7, 1.9], "600 K": [1.8, 1.8, 1.8, 1.8], "900 K": [1.8, 1.8, 1.8, 1.8]}, "highest_power_factor_over_relaxation_time_1e10_W_per_m_K2_s": {"300 K": 9.8, "600 K": 24, "900 K": 32}, "doping_at_that_power_factor_per_cm3": {"300 K": 2e+20, "600 K": 4e+20, "900 K": 6e+20}, "seebeck_coefficient_at_that_power_factor_microvolt_per_K": {"300 K": -132, "600 K": -155, "900 K": -174}, "gap_of_these_bands_eV": 2.98}, "ground_state": {"method": "r²SCAN", "program": "dft", "energy_above_hull_meV_per_atom": 42, "magnetic_order": "none"}, "notes_on_the_results": {"notes": ["The bands have a gap of 2.98 eV, against a gap of 3.48 eV without spin–orbit coupling.", "Within 0.3 eV of their bottom, the conduction bands have minima at a point near k = (0.1, 0.44, 0.99) (6 valleys, in one spin–orbit branch). Here k is in the reciprocal axes of the conventional cell. Valleys with a barrier of under 15 meV between them count as one. Where the coupling parts the spins, a valley that is named for a point may lie beside it.", "The remaining notes are on the crystal's structure and ground state.", "Another structure of this formula, one built by analogy in space group C2/c, lies 11 meV per atom below the crystal.", "Without spin–orbit coupling, a wide gap in r²SCAN of an oxide of Bi is typically within about 10% of the measured edge of absorption."]}, "run_times": {"this_property": ["r²SCAN+SOC single point with band energies, 3 runs (10 atoms, 4×4×4 k-mesh): from 8 s (bands at 19 k-points) to 45 s (bands at 188 k-points) on 16 vCPUs (AMD EPYC), summing to 64 s.", "BoltzTraP2, band interpolation and Boltzmann transport (10 atoms, 26 bands, 207 irreducible k-points): 12 s on 4 vCPUs (Intel Xeon).", "BoltzTraP2, band interpolation and search for valleys (10 atoms, 26 bands, 207 irreducible k-points): 4 s on 4 vCPUs (Intel Xeon).", "Together these used 18 vCPU-minutes."]}}